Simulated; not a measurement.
{"formula": "Ag2CdGeTe3Se", "space_group": "Cm", "property": "band gap under pressure", "method": {"name": "r²SCAN+rVV10, from cells of slightly less and more volume with the shape and atoms relaxed, at 0 K", "program": "dft", "known_error": "In our tests of r²SCAN on nine mostly stiff crystals without moments, the gap's dE/d ln V was on average 1.0 eV from the measured one and its dE/dP 7 meV per GPa, though a soft crystal's error per GPa can be many times that."}, "notes": ["The remaining notes are on the crystal's structure and ground state.", "The ground state's two gaps alone don't show whether spin–orbit coupling has inverted the bands.", "r²SCAN+rVV10 puts Cu's and Ag's filled d levels too high, so such a compound's gap is typically 0.6 to 1.1 eV too narrow, and can close.", "With spin–orbit coupling a gap in r²SCAN+rVV10 is usually too narrow, unless the bands are inverted, so it needn't be nearer the real one than the gap without."], "caution": "Some of these results are doubtful; see the notes after them.", "structure": {"cell": {"a": 8.714, "b": 8.848, "c": 7.561, "beta": 124.39}, "sites": [["Ag", "4b", 0, 0.2339, 0], ["Cd", "2a", 0.5094, 0, 0.4776], ["Ge", "2a", 0.0196, 0, 0.4802], ["Te", "2a", 0.6554, 0, 0.2217], ["Te", "4b", 0.1229, 0.234, 0.7317], ["Se", "2a", 0.1312, 0, 0.2537]], "relaxed_in": "r²SCAN+rVV10", "starting_structure": "a calculated one from the Open Quantum Materials Database"}, "values": {"gap_slope_with_pressure_meV_per_GPa": null, "gap_slope_with_log_volume_eV": null, "least_direct_gap_slope_with_log_volume_eV": null, "hydrostatic_bulk_modulus_GPa": 44.4}, "ground_state": {"method": "r²SCAN+rVV10", "program": "dft", "energy_above_hull_meV_per_atom": 27, "band_gap_eV": 0.24, "band_gap_with_spin_orbit_eV": 0.13, "magnetic_order": "none"}, "notes_on_the_results": {"notes": ["With 1% less and more volume (steps of 0.01 in ln V), and the shape and atoms relaxed, the pressure changes by +0.45 and −0.44 GPa, which is a bulk modulus of 44.4 GPa. Each 1% of volume changes a by 0.33%, b by 0.28% and c by 0.41%, and the angles too.", "The r²SCAN+rVV10 gap changes by +55 meV when squeezed and by −45 meV when stretched. Those make no single slope. The squeezed side alone gives a dE/d ln V of −5.53 eV and the stretched side −4.46, and neither counts as a result.", "The least direct gap changes by +56 meV when squeezed and by −46 meV when stretched. Those make no single slope. The squeezed side alone gives a dE/d ln V of −5.62 eV and the stretched side −4.57, and neither counts as a result.", "Spin–orbit coupling may invert the bands, and these values, which leave it out, could then be far off."]}, "run_times": {"this_property": ["r²SCAN+rVV10 relaxation in a fixed cell, 9 runs (8 atoms, 180 k-points): from 12 s (1 step) to 46 s (6 steps) on 16 vCPUs (AMD EPYC), summing to 4.2 min.", "r²SCAN+rVV10 single point with band energies, 3 runs (8 atoms, 100 k-points, bands at 148 k-points): 13 to 17 s each on 16 vCPUs (AMD EPYC), summing to 47 s.", "Together these used 80 vCPU-minutes."]}}